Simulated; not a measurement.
{"formula": "C14H15FO3S", "space_group": "P-1", "property": "spin–orbit splittings at the band edges", "method": {"name": "r²SCAN with spin–orbit coupling", "program": "dft", "known_error": "In our tests on 11 semiconductors with no atom heavier than tellurium, r²SCAN's split-off energies were typically 5% under the measured ones (in Carrier and Wei, arXiv:cond-mat/0403409), while its gaps are usually too narrow, and its spin splittings have had only one test against measurement (Sakano et al., arXiv:1205.3005)."}, "notes": ["The bands, and so the gap, were made self-consistent with spin–orbit coupling, with no atom moved.", "The crystal has an inversion, which with time reversal keeps every level twofold, so no band's spins are split.", "Coordinates of k are in the reciprocal axes of the conventional cell.", "The remaining notes are on the crystal's structure and ground state.", "In a crystal of molecules, the gap in r²SCAN+rVV10 was typically 35 to 45% narrower than by G₀W₀ in our tests."], "structure": {"cell": {"a": 8.215, "b": 9.19, "c": 9.514, "alpha": 91.39, "beta": 91.51, "gamma": 114.31}, "sites": [["C", "2i", 0.0211, 0.1006, 0.1914], ["C", "2i", 0.0105, 0.0652, 0.826], ["C", "2i", 0.0389, 0.6557, 0.1344], ["C", "2i", 0.1282, 0.3453, 0.8416], ["C", "2i", 0.1561, 0.9351, 0.1462], ["C", "2i", 0.1337, 0.814, 0.5805], ["C", "2i", 0.1601, 0.2105, 0.8207], ["C", "2i", 0.1892, 0.7997, 0.1268], ["C", "2i", 0.1988, 0.1856, 0.1712], ["C", "2i", 0.2268, 0.9823, 0.529], ["C", "2i", 0.2283, 0.7091, 0.5378], ["C", "2i", 0.3094, 0.359, 0.1775], ["C", "2i", 0.3715, 0.8102, 0.0983], ["C", "2i", 0.3902, 0.4215, 0.3228], ["H", "2i", -0.0059, 0.76, 0.5415], ["H", "2i", 0.0481, 0.5419, 0.1218], ["H", "2i", 0.1578, 0.0569, 0.5581], ["H", "2i", 0.1594, 0.5872, 0.5731], ["H", "2i", 0.2281, 0.4222, 0.146], ["H", "2i", 0.2319, 0.9795, 0.4143], ["H", "2i", 0.2342, 0.7047, 0.4232], ["H", "2i", 0.2924, 0.2182, 0.8012], ["H", "2i", 0.3641, 0.0392, 0.5726], ["H", "2i", 0.4062, 0.8459, -0.0094], ["H", "2i", 0.3653, 0.7584, 0.582], ["H", "2i", 0.3783, 0.6955, 0.1118], ["H", "2i", 0.4192, 0.3906, 0.1054], ["H", "2i", 0.4733, 0.8997, 0.1682], ["H", "2i", 0.4728, 0.3882, 0.5677], ["O", "2i", 0.2839, 0.0889, 0.1439], ["O", "2i", 0.3798, 0.3323, 0.4193], ["O", "2i", 0.4698, 0.5774, 0.3342], ["S", "2i", 0.1282, 0.8131, 0.7743], ["F", "2i", 0.2684, 0.491, 0.8405]], "relaxed_in": "r²SCAN+rVV10", "starting_structure": "a measured one from the Crystallography Open Database"}, "values": {"r²SCAN_gap_without_the_coupling_eV": 3.64, "r²SCAN_gap_with_the_coupling_eV": 3.64, "valence_top_at": "near k = (−0.17, 0.5, 0.25)", "conduction_bottom_at": "near k = (−0.5, 0.08, 0.33)", "valence_spin_splitting_meV": 0, "valence_spin_splitting_coefficient_α_eV_Å": 0, "conduction_spin_splitting_meV": 0, "conduction_spin_splitting_coefficient_α_eV_Å": 0}, "ground_state": {"method": "r²SCAN+rVV10", "program": "dft", "energy_above_hull_meV_per_atom": 172, "magnetic_order": "none"}, "notes_on_the_results": {"notes": ["Without the coupling, neither edge is a threefold level that lies clear of the other bands, so no split-off energy is given.", "The remaining notes are on the crystal's structure and ground state.", "Its volume ends 6% smaller than in the measured structure from which it began. The calculation leaves out thermal and zero-point expansion."]}, "run_times": {"this_property": ["r²SCAN single point, 2 runs (68 atoms): 8 s (3×3×3 k-mesh) and 16 s (60 k-points) on 16 vCPUs (AMD EPYC).", "r²SCAN single point with band energies, 2 runs (68 atoms, 3×3×3 k-mesh): 22 s (bands at 59 k-points) and 28 s (bands at 108 k-points) on 16 vCPUs (AMD EPYC).", "r²SCAN+SOC single point with band energies (68 atoms, 3×3×3 k-mesh, with a search for the band edges over many further k-points): 35 s on 16 vCPUs (AMD EPYC).", "Together these used 29 vCPU-minutes."]}}